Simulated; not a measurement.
{"formula": "Mg6SnO8", "space_group": "Fm-3m", "property": "point defect", "of": {"defect": "Al on Sn's site"}, "method": {"name": "HSE06 supercell at one k-point, with the atoms held where r²SCAN left them after a search in PBEsol, and corrected for its size", "program": "VASP 6.6.1, with our DFT code for the band gap and the permittivities, and pydefect 0.10.1 for the correction", "known_error": "Only two deep acceptors' levels were checked, which were 0.06 and 0.13 eV deeper than measured; it binds localised holes less deeply than our study in r²SCAN, by up to 2 eV in the widest gaps."}, "notes": ["Charges from +1 to −1 were calculated, in a supercell of 90 atoms whose images lie 10.5 Å apart. There, at one mean-value k-point, away from Γ, VASP relaxed eleven defect structures with PBEsol, and then, with r²SCAN, the best at each charge that the defect held. A relaxation stops, often at its first step in the second functional, once it is predicted to gain under 4 meV more in the first or 8 meV in the second, and that gain is counted. One that runs out of steps may have up to 50 meV left. The size correction (after Kumagai and Oba) uses a static permittivity of 9.7.", "Only the nearest neighbours are listed, so longer bonds may be left out.", "The remaining notes are on the crystal's structure and ground state.", "The gap in r²SCAN is typically 20 to 30% too narrow, by our tests."], "caution": "Some of these results are doubtful; see the notes after them.", "values": {"host_band_gap_eV": 5.57, "stable_charges": [0, -1], "further_charges_may_be_stable": true, "transition_levels": [{"charges": "0/-1", "above_valence_band_eV": 0.82, "below_conduction_band_eV": 4.75}]}, "structure": {"cell": {"a": 8.537}, "sites": [["Mg", "24d", 0, 0.25, 0.25], ["Sn", "4a", 0, 0, 0], ["O", "8c", 0.25, 0.25, 0.25], ["O", "24e", 0.2391, 0, 0]], "relaxed_in": "r²SCAN", "starting_structure": "a guess, made by putting other elements into a known structure and scaling its cell"}, "ground_state": {"method": "r²SCAN", "program": "our DFT code", "energy_above_hull_meV_per_atom": 64, "magnetic_order": "none"}, "notes_on_the_results": {"notes": ["The perfect crystal gains by a distortion that a defect or a carrier set off in another calculation, so it is probably unstable at 0 K, and these numbers are for the undistorted form.", "VASP then ran HSE06 on two of the defect's structures and on the perfect cell, with the atoms held. Those are the states that were stable in r²SCAN or might become so, and the hybrid hasn't tested any other charge. The valence-band top is the perfect cell's highest level, moved by r²SCAN's step from its k-point to the true top, and the gap of 5.6 eV is HSE06's by our DFT code. These values leave out spin–orbit coupling, which hardly changes the ground state's gap.", "As the Fermi level rises through the gap, the defect's charge goes from 0 to −1. (0/−1) lies 0.82 eV above the valence-band top and 4.75 eV below the conduction-band bottom. No positive state was found to be stable in the gap (but no starting structure put a second hole into the first one's distortion).", "Counting from the valence-band top, the study from r²SCAN's energies, in the same gap, has (0/−1) at 1.66 eV. That study's energy at a charge of 0 isn't plain r²SCAN's, whose self-interaction tends to spread a carrier. The trapped hole's energy is taken from its orbital, as calculated in the same structure without that carrier.", "At a charge of −1, it has 6 O at 1.92 Å, where Sn had 6 O at 2.04 Å. At a charge of 0, with one unpaired electron and 75% of the atoms' spin on one O, it has 5 O at 1.81 to 1.88 Å, where Sn had 6 O at 2.04 Å (of which 1 O is now 2.30 Å away).", "With self-interaction taken out, the study in r²SCAN traps a hole 1.66 eV from the valence-band top, at a charge of 0. Methods can differ by half an eV or more on such a carrier, even on one structure.", "HSE06 often makes so wide a gap too narrow, by a few tenths of an eV or, in the widest, by over 2 eV, so levels may lie further from one edge or both than is given, and one just inside the true gap may be missed."]}, "run_times": {"this_property": ["Our DFT code, HSE06 single point with band energies (15 atoms, 3×3×3 k-mesh, bands at 1 k-point): 12 s on 16 vCPUs (AMD EPYC).", "Our DFT code, r²SCAN single point with band energies (15 atoms, 5×5×5 k-mesh, bands at 4 k-points): 4 s on 4 vCPUs (AMD EPYC).", "Our DFT code, r²SCAN DFPT Γ-point phonons, permittivity and Born charges with their ground state (15 atoms, 4×4×4 k-mesh, further k-points of its own for the field's response): 16 s on 16 vCPUs (AMD EPYC).", "pydefect, finite-size charge corrections, 18 runs: 2 to 3 s each on 4 vCPUs (AMD EPYC), summing to 44 s.", "Its runs, timed or not, include those on the perfect crystal, and the semilocal search for the defect's structures."]}}